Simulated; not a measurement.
{"formula": "Sr6P2NCl3", "space_group": "C2/m", "property": "spin–orbit splittings at the band edges", "method": {"name": "r²SCAN with spin–orbit coupling", "program": "dft", "known_error": "In our tests on 11 semiconductors with no atom heavier than tellurium, r²SCAN's split-off energies were typically 5% under the measured ones (in Carrier and Wei, arXiv:cond-mat/0403409), while its gaps are usually too narrow, and its spin splittings have had only one test against measurement (Sakano et al., arXiv:1205.3005)."}, "notes": ["The bands, and so the gap, were made self-consistent with spin–orbit coupling, with no atom moved.", "The crystal has an inversion, which with time reversal keeps every level twofold, so no band's spins are split.", "Coordinates of k are in the reciprocal axes of the conventional cell.", "The remaining notes are on the crystal's structure and ground state.", "The gap in r²SCAN+rVV10 is typically 20 to 30% too narrow, by our tests."], "structure": {"cell": {"a": 7.338, "b": 12.723, "c": 7.444, "beta": 109.15}, "sites": [["Sr", "4i", 0.235, 0, 0.7942], ["Sr", "8j", 0.222, 0.1521, 0.21], ["P", "4g", 0, 0.3326, 0], ["N", "2a", 0, 0, 0], ["Cl", "2d", 0, 0.5, 0.5], ["Cl", "4h", 0, 0.1626, 0.5]], "relaxed_in": "r²SCAN+rVV10", "starting_structure": "a calculated one from the Alexandria database"}, "values": {"r²SCAN_gap_without_the_coupling_eV": 1.83, "r²SCAN_gap_with_the_coupling_eV": 1.83, "valence_top_at": "near k = (0.67, 0, −0.42)", "conduction_bottom_at": "zone-boundary point k = (0.5, 0.5, −0.5)", "valence_spin_splitting_meV": 0, "valence_spin_splitting_coefficient_α_eV_Å": 0, "conduction_spin_splitting_meV": 0, "conduction_spin_splitting_coefficient_α_eV_Å": 0}, "ground_state": {"method": "r²SCAN+rVV10", "program": "dft", "energy_above_hull_meV_per_atom": 38, "magnetic_order": "none"}, "notes_on_the_results": {"notes": ["Without the coupling, neither edge is a threefold level that lies clear of the other bands, so no split-off energy is given."]}, "run_times": {"this_property": ["r²SCAN single point, 2 runs (12 atoms): 18 s (3×3×3 k-mesh) and 28 s (5×5×5 k-mesh) on 4 vCPUs (Intel Xeon).", "r²SCAN single point with band energies (12 atoms, 3×3×3 k-mesh, bands at 78 k-points): 10 s on 16 vCPUs (Intel Xeon).", "r²SCAN single point with band energies, 3 runs (12 atoms, 3×3×3 k-mesh): from 17 s (bands at 25 k-points) to 35 s (bands at 34 k-points) on 4 vCPUs (Intel Xeon), summing to 83 s.", "r²SCAN+SOC single point with band energies (12 atoms, 3×3×3 k-mesh, with a search for the band edges over many further k-points): 19 s on 16 vCPUs (Intel Xeon).", "Together these used 16 vCPU-minutes."]}}